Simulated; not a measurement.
{"formula": "K6CuSi2O8", "space_group": "P-1", "property": "Bader charges", "method": {"name": "r²SCAN+U (U = 3 eV on Cu), with Bader's analysis of the density", "program": "our DFT code", "known_error": "In our tests on over 100 crystals, our DFT code's and VASP's mean charges of an element differed by 0.01 e in the median, and by about 0.3 e at most, in perchlorates, where our DFT code's match a calculation with all the electrons."}, "notes": ["Sites are numbered by element in the order of the structure's list, and are given only where an element's atoms differ by 0.05 e or more.", "A Bader charge is not an oxidation state: in a salt it's usually smaller, and in an alloy it also counts how the atoms share the space.", "Our own script averages the atoms' charges, and gives any maximum of the density on a bond between two like atoms of a non-metal or metalloid to those atoms.", "The remaining notes are on the crystal's structure and ground state.", "In our tests on ten oxides and oxychlorides of divalent Cu, the gap in r²SCAN with a U missed measured ones by 0.4 eV on average, and was from 1.0 too narrow to 0.4 too wide.", "r²SCAN+U can choose the wrong magnetic order, or give one to a crystal that really has none."], "values": {"mean_charges_e": {"K": 0.85, "Cu": 1.04, "Si": 3.27, "O": -1.58}, "charges_of_unlike_sites_e": {"O1": -1.52, "O2": -1.65, "O3": -1.52, "O4": -1.64}, "mean_basin_volumes_Å3": {"K": 19.7, "Cu": 13.8, "Si": 2.9, "O": 18.1}}, "structure": {"cell": {"a": 6.169, "b": 6.67, "c": 7.504, "alpha": 83.25, "beta": 87.46, "gamma": 69.92}, "sites": [["K", "2i", 0.1994, 0.1953, 0.5254], ["K", "2i", 0.2738, 0.3139, 0.0602], ["K", "2i", 0.3465, 0.6704, 0.3346], ["Cu", "1a", 0, 0, 0], ["Si", "2i", 0.2186, 0.7396, 0.7686], ["O", "2i", 0.0191, 0.0426, 0.2528], ["O", "2i", 0.1677, 0.5313, 0.7149], ["O", "2i", 0.2547, 0.7288, 0.9893], ["O", "2i", 0.4362, 0.7753, 0.6577]], "relaxed_in": "r²SCAN+U (U = 3 eV on Cu)", "starting_structure": "a calculated one from the Materials Project"}, "ground_state": {"method": "r²SCAN+U", "program": "our DFT code", "energy_above_hull_meV_per_atom": 0, "magnetic_order": "antiferromagnetic"}, "run_times": {"this_property": ["Our DFT code, r²SCAN+U single point with Bader charges (34 atoms, 72 k-points, spin-polarised): 95 s on 16 vCPUs (AMD EPYC)."]}}